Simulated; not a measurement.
{"formula": "Ba2CuSe2I2", "space_group": "I4/mmm", "property": "relaxed structure and formation energy", "method": {"name": "r²SCAN+rVV10", "program": "dft"}, "notes": ["A learned potential took the relaxation's first steps, and DFT finished it. No distortion of lower symmetry was looked for, except any that an order of spins or orbitals brings, so the crystal may be unstable against one.", "The values with spin–orbit coupling rest on a further run, with no atom moved. All the others leave it out.", "The hull is built from a list of measured and predicted phases of these elements, in the same method. Most of those were relaxed by a learned potential and then loosely by DFT, which in a few left the potential's cell as it was.", "In our tests the cohesive energies of 22 transition metals missed by 0.4 eV per atom on average, and a compound carries its elements' errors in proportion.", "The states at the Fermi level are averaged over about 0.1 eV.", "The formation energy is relative to bcc Ba, fcc Cu, trigonal Se and solid I₂.", "Our list of phases has no other structure of this formula, so none was compared."], "structure": {"cell": {"a": 4.887, "c": 18.651}, "sites": [["Ba", "4e", 0, 0, 0.381], ["Cu", "2a", 0, 0, 0], ["Se", "4c", 0, 0.5, 0], ["I", "4e", 0, 0, 0.185]], "relaxed_in": "r²SCAN+rVV10", "before_relaxation": {"source": "a calculated one, made by putting other elements into a structure from the Materials Project or the Crystallography Open Database and relaxing it with the learned potential PET-OMat", "space_group": "I4/mmm", "cell": {"a": 4.943, "c": 18.915}, "sites": [["Ba", "4e", 0, 0, 0.3811], ["Cu", "2a", 0, 0, 0], ["Se", "4c", 0, 0.5, 0], ["I", "4e", 0, 0, 0.1856]]}}, "values": {"formation_energy_eV_per_atom": -1.648, "energy_above_hull_meV_per_atom": 4, "cohesive_energy_eV_per_atom": 4.06, "band_gap_eV": 0.0, "states_at_fermi_level_per_eV_per_atom": 0.17, "unenhanced_sommerfeld_coefficient_mJ_per_K2_per_mol_of_atoms": 0.41, "density_g_per_cm3": 5.59, "volume_Å3_per_atom": 31.82, "magnetic_order": "none", "formation_energy_with_spin_orbit_eV_per_atom": -1.64, "band_gap_with_spin_orbit_eV": 0.0, "states_at_fermi_level_with_spin_orbit_per_eV_per_atom": 0.17, "dimensions_of_bonding": 3, "is_polar": false, "nearest_neighbours_Å": {"Cu–Se": 2.44, "Ba–Se": 3.3, "Cu–I": 3.45}, "neighbours": {"Ba": "4 Se at 3.30 Å and 5 I (1 at 3.66 and 4 at 3.67 Å)", "Cu": "4 Se at 2.44 Å and 2 I at 3.45 Å", "Se": "2 Cu at 2.44 Å (180° apart) and 4 Ba at 3.30 Å", "I": "1 Cu at 3.45 Å and 5 Ba (1 at 3.66 and 4 at 3.67 Å)"}, "lowest_mixture_of_other_formulas": [{"formula": "BaCuSe2", "space_group": "P4/nmm", "share_of_atoms": 0.571, "formation_energy_eV_per_atom": -1.32, "structure_is_by_analogy": true}, {"formula": "BaI2", "space_group": "Pnma", "share_of_atoms": 0.429, "formation_energy_eV_per_atom": -2.096, "structure_is_from": "the Materials Project"}], "energy_above_that_mixture_meV_per_atom": 4}, "notes_on_the_results": {"notes": ["Through its 4 Se and 5 I, Ba shares faces with 5 Ba and 4 Cu, edges with 4 Ba, and corners with 8 Ba and 1 Cu. Through its 4 Se and 2 I, Cu shares faces with 8 Ba, and corners with 2 Ba and 4 Cu (Cu–Se–Cu 180°).", "No lower state came from starting with parallel spins. The first, coarse run had moments, which died in the relaxation."], "on_the_method": {"known_error": "On compounds with a large volume per atom in our tests, it missed measured formation enthalpies by 0.06 eV per atom and volumes by 1.7% on average. Its competing phases and elements may have used any of our builds. Put on one zero, their energies agreed within 0.13 meV per atom in nine of ten, but about one magnetic run in fifty ended in another state."}}, "run_times": {"relaxation_and_ground_state": ["r²SCAN+rVV10 single point, 5 runs (7 atoms): from 9 s (147 k-points, light settings) to 19 s (75 k-points, spin-polarised) on 4 vCPUs (Intel Xeon), summing to 73 s.", "r²SCAN+rVV10 relaxation, 2 runs (7 atoms, 243 k-points, spin-polarised, 5 steps): 6 to 22 s each on 16 vCPUs.", "r²SCAN+rVV10 single point with band energies (7 atoms, 243 k-points, bands at 127 k-points): 9 s on 16 vCPUs (Intel Xeon).", "r²SCAN+rVV10 single point with density of states (7 atoms, 147 k-points, 1,176-point k-mesh for the density of states): 5 s on 16 vCPUs (AMD EPYC).", "r²SCAN+rVV10+SOC single point with density of states (7 atoms, 147 k-points, 1,176-point k-mesh for the density of states): 10 s on 16 vCPUs (AMD EPYC).", "Together these used 19 vCPU-minutes."]}}